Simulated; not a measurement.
{"formula": "YFeGe2O7", "space_group": "C2/m", "property": "infrared spectrum", "method": {"name": "r²SCAN+U (U = 2.5 eV on Fe), from the harmonic vibrations at Γ and the Born charges, with those charges from Berry phases, and with the electronic permittivity in HSE06", "program": "dft", "known_error": "In our tests of r²SCAN on 200 measured infrared and Raman lines of 41 crystals, half of the frequencies were within 1.6% and nine in ten within 7%, soft ones worst, but no intensity was compared with a measurement; none of those tests was on a magnet."}, "notes": ["In our tests HSE06's electronic permittivity was 5% below the measured one in MnO, and 7 to 25% below PBEsol+U's in four oxides.", "By symmetry, the optical modes are 18Ag + 15Bg, seen in Raman spectra alone; and 12Au + 18Bu, seen in infrared spectra alone.", "Only a few kinds of bond are examined in naming a mode's motion, so it may also stretch others.", "The lines are at their harmonic, transverse frequencies. Stability away from Γ wasn't calculated. Intensities are areas, averaged over directions and for a mole of the formula as it's written. A relative one has the largest as 100, and is null where symmetry forbids the line. Brackets give the direction of the field that is absorbed. Only the main shares of the kinetic energy are given.", "The remaining notes are on the crystal's structure and ground state.", "In our tests on oxides, the gap in r²SCAN with a U missed measured ones by 0.5 eV on average, and was about as often too wide as too narrow.", "r²SCAN+U can choose the wrong magnetic order, or give one to a crystal that really has none."], "structure": {"cell": {"a": 10.761, "b": 8.515, "c": 6.712, "beta": 117.64}, "sites": [["Y", "4g", 0, 0.2112, 0], ["Fe", "4h", 0, 0.3029, 0.5], ["Ge", "4i", 0.2211, 0, 0.516], ["Ge", "4i", 0.3006, 0, 0.0707], ["O", "4i", 0.1303, 0, 0.0297], ["O", "4i", 0.3167, 0, 0.8142], ["O", "4i", 0.3682, 0, 0.4648], ["O", "8j", 0.1122, 0.3217, 0.8297], ["O", "8j", 0.1125, 0.1649, 0.4036]], "relaxed_in": "r²SCAN+U (U = 2.5 eV on Fe)", "starting_structure": "a measured one from the Crystallography Open Database"}, "values": {"infrared_active_lines": 30, "strongest_line_cm-1": 719, "its_intensity_km_per_mol": 1186, "total_intensity_km_per_mol": 8722, "highest_polar_longitudinal_frequency_cm-1": 898, "lines": [{"frequency_cm-1": 64, "symmetry": "Bg", "relative_intensity": null, "raman_active": true, "kinetic_energy": "O 60%, Y 20%"}, {"frequency_cm-1": 77, "symmetry": "Bg", "relative_intensity": null, "raman_active": true, "kinetic_energy": "Y 57%, Ge 25%"}, {"frequency_cm-1": 78, "symmetry": "Au (∥ b)", "relative_intensity": 6, "raman_active": false, "kinetic_energy": "O 51%, Y 42%"}, {"frequency_cm-1": 110, "symmetry": "Ag", "relative_intensity": null, "raman_active": true, "kinetic_energy": "Ge 71%", "motion": "shifts Ge₂O₇ groups"}, {"frequency_cm-1": 115, "symmetry": "Bg", "relative_intensity": null, "raman_active": true, "kinetic_energy": "Y 50%, Fe 35%"}, {"frequency_cm-1": 117, "symmetry": "Bu (⊥ b)", "relative_intensity": 0, "raman_active": false, "kinetic_energy": "Y 41%, Ge 34%, Fe 16%"}, {"frequency_cm-1": 133, "symmetry": "Bu (⊥ b)", "relative_intensity": 13, "raman_active": false, "kinetic_energy": "O 47%, Ge 24%, Y 17%", "motion": "bends Ge₂O₇ groups"}, {"frequency_cm-1": 141, "symmetry": "Ag", "relative_intensity": null, "raman_active": true, "kinetic_energy": "Ge 57%, Y 22%, O 20%", "motion": "shifts Ge₂O₇ groups"}, {"frequency_cm-1": 147, "symmetry": "Bg", "relative_intensity": null, "raman_active": true, "kinetic_energy": "Ge 45%, O 33%", "motion": "turns Ge₂O₇ groups"}, {"frequency_cm-1": 149, "symmetry": "Au (∥ b)", "relative_intensity": 2, "raman_active": false, "kinetic_energy": "O 44%, Ge 28%, Fe 22%", "motion": "turns Ge₂O₇ groups"}, {"frequency_cm-1": 179, "symmetry": "Bu (⊥ b)", "relative_intensity": 14, "raman_active": false, "kinetic_energy": "O 39%, Ge 29%, Y 26%"}, {"frequency_cm-1": 179, "symmetry": "Ag", "relative_intensity": null, "raman_active": true, "kinetic_energy": "O 36%, Y 34%, Ge 27%"}, {"frequency_cm-1": 188, "symmetry": "Ag", "relative_intensity": null, "raman_active": true, "kinetic_energy": "O 41%, Ge 34%, Fe 23%", "motion": "bends Ge₂O₇ groups"}, {"frequency_cm-1": 188, "symmetry": "Bg", "relative_intensity": null, "raman_active": true, "kinetic_energy": "O 45%, Fe 29%, Y 20%"}, {"frequency_cm-1": 191, "symmetry": "Bu (⊥ b)", "relative_intensity": 25, "raman_active": false, "kinetic_energy": "O 45%, Ge 28%, Y 19%", "motion": "bends Ge₂O₇ groups"}, {"frequency_cm-1": 198, "symmetry": "Au (∥ b)", "relative_intensity": 3, "raman_active": false, "kinetic_energy": "O 69%, Fe 19%"}, {"frequency_cm-1": 207, "symmetry": "Bg", "relative_intensity": null, "raman_active": true, "kinetic_energy": "O 77%", "motion": "bends Ge₂O₇ groups"}, {"frequency_cm-1": 220, "symmetry": "Au (∥ b)", "relative_intensity": 16, "raman_active": false, "kinetic_energy": "O 83%", "motion": "bends Ge₂O₇ groups"}, {"frequency_cm-1": 227, "symmetry": "Ag", "relative_intensity": null, "raman_active": true, "kinetic_energy": "O 72%, Ge 16%", "motion": "bends Ge₂O₇ groups"}, {"frequency_cm-1": 242, "symmetry": "Bg", "relative_intensity": null, "raman_active": true, "kinetic_energy": "Fe 49%, O 38%"}, {"frequency_cm-1": 246, "symmetry": "Bu (⊥ b)", "relative_intensity": 26, "raman_active": false, "kinetic_energy": "O 60%, Fe 21%"}, {"frequency_cm-1": 259, "symmetry": "Bu (⊥ b)", "relative_intensity": 4, "raman_active": false, "kinetic_energy": "Ge 43%, O 37%", "motion": "bends Ge₂O₇ groups"}, {"frequency_cm-1": 269, "symmetry": "Ag", "relative_intensity": null, "raman_active": true, "kinetic_energy": "O 51%, Y 25%, Ge 19%"}, {"frequency_cm-1": 272, "symmetry": "Bu (⊥ b)", "relative_intensity": 30, "raman_active": false, "kinetic_energy": "O 88%", "motion": "bends Ge₂O₇ groups"}, {"frequency_cm-1": 274, "symmetry": "Au (∥ b)", "relative_intensity": 7, "raman_active": false, "kinetic_energy": "Ge 35%, O 34%, Fe 27%"}, {"frequency_cm-1": 299, "symmetry": "Ag", "relative_intensity": null, "raman_active": true, "kinetic_energy": "O 51%, Ge 40%", "motion": "bends Ge₂O₇ groups"}, {"frequency_cm-1": 302, "symmetry": "Ag", "relative_intensity": null, "raman_active": true, "kinetic_energy": "O 52%, Fe 24%, Ge 24%"}, {"frequency_cm-1": 307, "symmetry": "Bg", "relative_intensity": null, "raman_active": true, "kinetic_energy": "O 70%", "motion": "bends Ge₂O₇ groups"}, {"frequency_cm-1": 307, "symmetry": "Au (∥ b)", "relative_intensity": 6, "raman_active": false, "kinetic_energy": "O 47%, Ge 39%", "motion": "bends Ge₂O₇ groups"}, {"frequency_cm-1": 310, "symmetry": "Bu (⊥ b)", "relative_intensity": 25, "raman_active": false, "kinetic_energy": "O 82%", "motion": "bends Ge₂O₇ groups"}, {"frequency_cm-1": 322, "symmetry": "Ag", "relative_intensity": null, "raman_active": true, "kinetic_energy": "O 83%", "motion": "bends Ge₂O₇ groups"}, {"frequency_cm-1": 328, "symmetry": "Bg", "relative_intensity": null, "raman_active": true, "kinetic_energy": "O 83%", "motion": "bends Ge₂O₇ groups"}, {"frequency_cm-1": 339, "symmetry": "Bu (⊥ b)", "relative_intensity": 29, "raman_active": false, "kinetic_energy": "O 37%, Fe 36%, Ge 26%"}, {"frequency_cm-1": 357, "symmetry": "Bu (⊥ b)", "relative_intensity": 4, "raman_active": false, "kinetic_energy": "Ge 33%, O 32%, Fe 20%", "motion": "bends Ge₂O₇ groups"}, {"frequency_cm-1": 357, "symmetry": "Au (∥ b)", "relative_intensity": 37, "raman_active": false, "kinetic_energy": "O 92%", "motion": "bends Ge₂O₇ groups"}, {"frequency_cm-1": 370, "symmetry": "Ag", "relative_intensity": null, "raman_active": true, "kinetic_energy": "O 74%, Ge 17%", "motion": "bends Ge₂O₇ groups"}, {"frequency_cm-1": 394, "symmetry": "Bg", "relative_intensity": null, "raman_active": true, "kinetic_energy": "O 52%, Fe 20%"}, {"frequency_cm-1": 398, "symmetry": "Au (∥ b)", "relative_intensity": 24, "raman_active": false, "kinetic_energy": "O 88%", "motion": "bends Ge₂O₇ groups"}, {"frequency_cm-1": 406, "symmetry": "Bu (⊥ b)", "relative_intensity": 3, "raman_active": false, "kinetic_energy": "O 74%, Ge 16%"}, {"frequency_cm-1": 419, "symmetry": "Ag", "relative_intensity": null, "raman_active": true, "kinetic_energy": "O 90%", "motion": "bends Ge₂O₇ groups"}, {"frequency_cm-1": 424, "symmetry": "Bg", "relative_intensity": null, "raman_active": true, "kinetic_energy": "O 83%", "motion": "bends Ge₂O₇ groups"}, {"frequency_cm-1": 456, "symmetry": "Bu (⊥ b)", "relative_intensity": 69, "raman_active": false, "kinetic_energy": "O 50%, Ge 27%, Fe 22%"}, {"frequency_cm-1": 463, "symmetry": "Ag", "relative_intensity": null, "raman_active": true, "kinetic_energy": "O 61%, Ge 32%"}, {"frequency_cm-1": 466, "symmetry": "Au (∥ b)", "relative_intensity": 18, "raman_active": false, "kinetic_energy": "O 91%", "motion": "bends Ge₂O₇ groups"}, {"frequency_cm-1": 489, "symmetry": "Bg", "relative_intensity": null, "raman_active": true, "kinetic_energy": "O 81%", "motion": "bends Ge₂O₇ groups"}, {"frequency_cm-1": 529, "symmetry": "Bu (⊥ b)", "relative_intensity": 70, "raman_active": false, "kinetic_energy": "O 89%", "motion": "bends Ge₂O₇ groups"}, {"frequency_cm-1": 534, "symmetry": "Ag", "relative_intensity": null, "raman_active": true, "kinetic_energy": "O 94%", "motion": "bends Ge₂O₇ groups"}, {"frequency_cm-1": 551, "symmetry": "Bg", "relative_intensity": null, "raman_active": true, "kinetic_energy": "O 86%", "motion": "bends Ge₂O₇ groups"}, {"frequency_cm-1": 578, "symmetry": "Au (∥ b)", "relative_intensity": 11, "raman_active": false, "kinetic_energy": "O 98%", "motion": "bends Ge₂O₇ groups"}, {"frequency_cm-1": 684, "symmetry": "Bu (⊥ b)", "relative_intensity": 80, "raman_active": false, "kinetic_energy": "O 85%, Ge 15%", "motion": "stretches Ge–O antisymmetrically"}, {"frequency_cm-1": 703, "symmetry": "Bg", "relative_intensity": null, "raman_active": true, "kinetic_energy": "O 83%, Ge 16%", "motion": "stretches Ge–O antisymmetrically"}, {"frequency_cm-1": 712, "symmetry": "Ag", "relative_intensity": null, "raman_active": true, "kinetic_energy": "O 88%", "motion": "stretches Ge–O"}, {"frequency_cm-1": 719, "symmetry": "Au (∥ b)", "relative_intensity": 100, "raman_active": false, "kinetic_energy": "O 87%", "motion": "stretches Ge–O antisymmetrically"}, {"frequency_cm-1": 724, "symmetry": "Bu (⊥ b)", "relative_intensity": 47, "raman_active": false, "kinetic_energy": "O 93%", "motion": "stretches Ge–O"}, {"frequency_cm-1": 753, "symmetry": "Ag", "relative_intensity": null, "raman_active": true, "kinetic_energy": "O 92%", "motion": "stretches Ge–O"}, {"frequency_cm-1": 782, "symmetry": "Bg", "relative_intensity": null, "raman_active": true, "kinetic_energy": "O 85%", "motion": "stretches Ge–O antisymmetrically"}, {"frequency_cm-1": 784, "symmetry": "Bu (⊥ b)", "relative_intensity": 30, "raman_active": false, "kinetic_energy": "O 85%", "motion": "stretches Ge–O antisymmetrically"}, {"frequency_cm-1": 807, "symmetry": "Bu (⊥ b)", "relative_intensity": 15, "raman_active": false, "kinetic_energy": "O 97%", "motion": "stretches Ge–O"}, {"frequency_cm-1": 807, "symmetry": "Ag", "relative_intensity": null, "raman_active": true, "kinetic_energy": "O 96%", "motion": "stretches Ge–O"}, {"frequency_cm-1": 827, "symmetry": "Au (∥ b)", "relative_intensity": 1, "raman_active": false, "kinetic_energy": "O 87%", "motion": "stretches Ge–O antisymmetrically"}, {"frequency_cm-1": 841, "symmetry": "Ag", "relative_intensity": null, "raman_active": true, "kinetic_energy": "O 89%", "motion": "stretches Ge–O"}, {"frequency_cm-1": 868, "symmetry": "Bu (⊥ b)", "relative_intensity": 21, "raman_active": false, "kinetic_energy": "O 96%", "motion": "stretches Ge–O antisymmetrically"}, {"frequency_cm-1": 873, "symmetry": "Ag", "relative_intensity": null, "raman_active": true, "kinetic_energy": "O 97%", "motion": "stretches Ge–O antisymmetrically"}]}, "ground_state": {"method": "r²SCAN+U", "program": "dft", "energy_above_hull_meV_per_atom": 24, "magnetic_order": "antiferromagnetic"}, "notes_on_the_results": {"notes": ["The Born charges, as means over directions and each element's atoms, are 3.87 for Y, 3.59 for Fe, 3.71 for Ge and −2.13 for O. A line's dipole needn't follow from the mean Born charges, since their principal values run from −3.33 to −1.22 for O.", "The remaining notes are on the crystal's structure and ground state.", "The crystal's relaxation began in space group P2_1/m with 44 atoms in the primitive cell, and ended within 0.03 Å of the higher symmetry of space group C2/m."]}, "run_times": {"this_property": ["r²SCAN+U finite-difference Γ-point phonons with their ground state (44 atoms, 18 k-points, spin-polarised): 17 min on 16 vCPUs (AMD EPYC).", "r²SCAN+U single point with Berry-phase polarisation, 39 runs (44 atoms, 3×3×3 k-mesh, spin-polarised): 21 to 53 s each on 16 vCPUs (AMD EPYC), summing to 24 min.", "HSE06 single point (44 atoms, 9 k-points, spin-polarised): 81 s on 16 vCPUs (AMD EPYC).", "HSE06 DFPT permittivity and Born charges with their ground state (44 atoms, 9 k-points, further k-points of its own for the field's response, spin-polarised): 11 min on 32 vCPUs (AMD EPYC).", "Together these used 17 vCPU-hours."]}}